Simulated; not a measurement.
{"formula": "BaLaGaO4", "space_group": "P2_12_12_1", "property": "pair of antisites", "of": {"defect": "Ba and La on each other's sites", "charge": 0}, "method": {"name": "r²SCAN supercell, relaxed in a fixed cell", "program": "dft", "known_error": "It wasn't checked against measurement; in our tests larger cells changed it by up to 0.52 eV, and may change it by more where the two atoms aren't neighbours or leave their sites."}, "notes": ["Two nearby atoms of unlike elements, from among Ba, Ga and La, were exchanged in a supercell of 112 atoms that repeats every 12.4 Å, and all atoms were relaxed in the fixed cell.", "Only the neutral defect was calculated, though in a crystal with a gap a charged one may cost less.", "The remaining notes are on the crystal's structure and ground state.", "The gap in r²SCAN is typically 20 to 30% too narrow, by our tests."], "values": {"energy_to_exchange_two_nearby_atoms_eV": 1.02}, "structure": {"cell": {"a": 5.913, "b": 7.264, "c": 10.011}, "sites": [["Ba", "4a", 0.0096, 0.0812, 0.4206], ["La", "4a", 0.0146, 0.2469, 0.7997], ["Ga", "4a", 0.0143, 0.5317, 0.4158], ["O", "4a", 0.0016, 0.4007, 0.5746], ["O", "4a", 0.1474, 0.7516, 0.4633], ["O", "4a", 0.2416, 0.4421, 0.3044], ["O", "4a", 0.2456, 0.9879, 0.1808]], "relaxed_in": "r²SCAN", "starting_structure": "a measured one from the Crystallography Open Database"}, "ground_state": {"method": "r²SCAN", "program": "dft", "energy_above_hull_meV_per_atom": 0, "magnetic_order": "none"}, "notes_on_the_results": {"notes": ["The cheapest pair is Ba–La (4.09 Å), whose exchange takes 1.02 eV.", "The mean distance to the atoms that were nearest to each site goes from 2.74 to 2.50 Å with La on Ba's site (3 O, which end at 2.32 to 2.66 Å) and from 2.51 to 2.67 Å with Ba on La's site (6 O). The distances that shorten by 0.4 Å or more, to under 3.6 Å, are 1 La–O from 2.88 to 2.47 Å and 1 O–O from 3.79 to 3.35 Å.", "The crystal's gap in r²SCAN is 4.73 eV, and the swap leaves no level deep in it, and no free electrons or holes.", "A learned potential (PET-OMat) gave DFT its first guesses, and found no other low minimum by pushing the atoms around this pair, leaving aside any in which it goes back. Also relaxed: Ba–La (3.98 Å), 0.10 eV higher; Ba–La (3.71 Å), 0.14 eV higher; Ba–La (3.87 Å), 0.15 eV higher; Ba–La (3.92 Å), 0.16 eV higher. Further pairs were relaxed only with that potential, which puts Ga–La (3.25 Å), Ga–La (3.70 Å), Ga–La (3.42 Å) and 4 more higher, though it can misrank them."]}, "run_times": {"this_property": ["The learned potential PET-OMat, relaxations of a supercell with an antisite pair (112 atoms, 12 defect positions): 2.3 min on 16 vCPUs (AMD EPYC).", "r²SCAN relaxation in a fixed cell, 6 runs (112 atoms, 4 k-points): from 44 s to 71 s (both of those: 5 steps) on 16 vCPUs (Intel Xeon), summing to 6.0 min.", "r²SCAN single point, 13 runs (112 atoms): from 31 s (4 k-points, spin-polarised) to 2.2 min (16 k-points) on 16 vCPUs, summing to 18 min.", "r²SCAN single point, 2 runs (28 atoms): 20 s (16 k-points) and 37 s (64 k-points) on 4 vCPUs (Intel Xeon 6975P-C).", "Together these used 7.0 vCPU-hours.", "Its runs, timed or not, include those on the perfect crystal."]}}